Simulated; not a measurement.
{"formula": "La2Mg2Sb3", "space_group": "C2/m", "property": "Mössbauer parameters", "of": {"nucleus": "121Sb"}, "method": {"name": "r²SCAN+rVV10", "program": "dft", "known_error": "In our tests its isomer shifts missed 16 measured ones by 0.5 mm/s on average, and its quadrupole couplings missed 83 measured ones of various elements, three of them Sb's, by 10% in the median."}, "notes": ["The parameters are for atoms at rest. Velocities are for the γ ray of 37.13 keV. The coupling is eQVzz, for the ground level's tabulated quadrupole moment Q of −543 mb (Stone, IAEA, INDC(NDS)-0833, 2021). A site's number counts its element's sites in the structure's order.", "The hyperfine field rests on the calculated magnetic order, leaves out its orbital and dipolar parts, and isn't given as a value. At Sb in Pd₂MnSb it was 15% too large (Phys. Rev. C 13, OSTI 7362589).", "The isomer shift is against InSb, from the density at the nucleus by a straight line that is fitted to the measured shifts of 16 sites. In our tests that line put InSb itself at +0.47 mm/s, and not at zero. How well it ranks similar crystals hasn't been tested.", "Spin–orbit coupling is left out, which can move the gradients at and beside Sb. In our tests it moved some heavy elements' by next to nothing, and Bi's in Bi₂Se₃ by over half.", "The gradients are those of the magnetic state, whose order, uneven filling of the orbitals or slight distortion can give a site a gradient or an asymmetry that the structure's symmetry forbids.", "Where the asymmetry is near 1, the signs and Vzz's axis say little."], "caution": "The crystal's structure or ground state is in some doubt; see the notes after the results.", "structure": {"cell": {"a": 16.609, "b": 4.523, "c": 13.262, "beta": 123.69}, "sites": [["La", "4i", 0.0954, 0, 0.4568], ["La", "4i", 0.2339, 0, 0.8388], ["Mg", "4i", 0.0942, 0, 0.1697], ["Mg", "4i", 0.4566, 0, 0.1829], ["Sb", "4i", 0.1147, 0, 0.9701], ["Sb", "4i", 0.334, 0, 0.6737], ["Sb", "4i", 0.4052, 0, 0.3513]], "relaxed_in": "r²SCAN+rVV10", "starting_structure": "a calculated one from the Alexandria database"}, "values": {"sites": {"Sb1": {"isomer_shift_mm_per_s": 1.44, "quadrupole_coupling_mm_per_s": -3.16, "Vzz_1e21_V_per_m2": 7.2, "asymmetry": 0.57, "Vzz_axis": "at 54° to its shortest bond (to Mg)", "contact_hyperfine_field_T": null}, "Sb2": {"isomer_shift_mm_per_s": 1.21, "quadrupole_coupling_mm_per_s": 1.81, "Vzz_1e21_V_per_m2": -4.14, "asymmetry": 0.91, "Vzz_axis": "at 71° to its shortest bond (to Mg)", "contact_hyperfine_field_T": null}, "Sb3": {"isomer_shift_mm_per_s": 0.99, "quadrupole_coupling_mm_per_s": 2.12, "Vzz_1e21_V_per_m2": -4.83, "asymmetry": 0.85, "Vzz_axis": "along b", "contact_hyperfine_field_T": null}}, "mean_isomer_shift_mm_per_s": 1.21}, "ground_state": {"method": "r²SCAN+rVV10", "program": "dft", "energy_above_hull_meV_per_atom": 50, "magnetic_order": "ferromagnetic", "kind_of_order_is_decided_in_this_method": false}, "notes_on_the_results": {"notes": ["At Sb1 the calculation gives a contact hyperfine field of +2.4 T, counted as positive along the crystal's net spin moment.", "At Sb2 the calculation gives a contact hyperfine field of −1.3 T, counted as positive along the crystal's net spin moment.", "At Sb3 the calculation gives a contact hyperfine field of −1.6 T, counted as positive along the crystal's net spin moment.", "By Löwdin's projections, Sb1's valence shell holds 1.66 s and 4.50 p electrons, of which the p orbital along the axis of Vzz holds 1.46 electrons, and the two across it 1.52 each on average; Sb2's valence shell holds 1.66 s and 4.34 p electrons, of which the p orbital along the axis of Vzz holds 1.42 electrons, and the two across it 1.46 each on average; Sb3's valence shell holds 1.59 s and 3.98 p electrons, of which the p orbital along the axis of Vzz holds 1.32 electrons, and the two across it 1.33 each on average. These counts move charge from anions to cations, so they compare only between sites with like neighbours, and to about 0.03 electron. In our tests an imbalance of under 0.2 electron followed the gradient poorly. In a few test crystals an s electron was worth about −19 mm/s of shift, and a p electron +1.", "The remaining notes are on the crystal's structure and ground state.", "The magnetic order is undecided, since the lowest states are too close to rank with confidence. DFT often gives a metal weak moments that the real one lacks, so this one's may not be real."]}, "run_times": {"this_property": ["r²SCAN+rVV10 single point with electric field gradients, 2 runs (14 atoms, spin-polarised): 98 s (216 k-points) and 2.2 min (450 k-points) on 16 vCPUs (AMD EPYC).", "r²SCAN+rVV10 single point (14 atoms, 216 k-points, spin-polarised): 56 s on 16 vCPUs (AMD EPYC).", "Together these used 77 vCPU-minutes."]}}